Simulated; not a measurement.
{"formula": "Ga2TeSe4", "space_group": "I4/m", "property": "point defect", "of": {"defect": "O on Se's site"}, "method": {"name": "r²SCAN+rVV10 supercell at one k-point, searched from several starting structures in PBEsol, corrected for its size, and set against HSE06's band edges", "program": "VASP 6.6.1, with our DFT code for the band edges and the permittivity, and pydefect 0.10.1 for the correction", "known_error": "This sort of defect wasn't checked systematically, but donors' levels deeper than 0.1 eV were 0.4 eV from measured ones on average, and anion vacancies' 0.6 eV, and localised holes were up to 0.8 eV too deep; formation energies were 0.5 eV off for Schottky and Frenkel pairs, nearly all in halides, and a like calculation of neutral oxygen vacancies was 0.8 eV off."}, "notes": ["Charges from +2 to −2 were calculated, in a supercell of 56 atoms whose images lie 12.4 Å apart. There, at one mean-value k-point, away from Γ, VASP relaxed 17 defect structures with PBEsol, and then, with r²SCAN+rVV10, the best at each charge that the defect held. A relaxation stops, often at its first step in the second functional, once it is predicted to gain under 4 meV more in the first or 8 meV in the second, and that gain is counted. One that runs out of steps may have up to 50 meV left. The size correction (after Kumagai and Oba) uses a static permittivity of 10 to 23 by axis.", "O₂ is taken as no richer than at 1000 K and 1 bar, and all else is at 0 K.", "The remaining notes are on the crystal's structure and ground state.", "The gap in r²SCAN+rVV10 is typically 20 to 30% too narrow, by our tests."], "caution": "Some of these results are doubtful; see the notes after them.", "values": {"host_band_gap_eV": 2.2, "stable_charges": [1, 0, -2], "further_charges_may_be_stable": true, "transition_levels": [{"charges": "+1/0", "above_valence_band_eV": 0.01, "below_conduction_band_eV": 2.19}, {"charges": "0/-2", "above_valence_band_eV": 2.0, "below_conduction_band_eV": 0.2}], "formation_energy_with_fermi_level_at_valence_band_top_eV": {"+1": 1.24, "0": 1.25, "-2": 5.24}, "formation_energy_with_fermi_level_in_mid_gap_eV": 1.25, "growth_for_these_energies": {"favours_the_defect": "most", "chemical_potentials_from_elements_at_0_K_eV": {"O": -2.41, "Se": -0.01}, "in_equilibrium_with": ["solid Te₂Se from our own calculations", "solid TeSe₂ from the Materials Project", "solid Ga₂O₃ from the Materials Project"]}, "unpaired_electrons": {"+1": 1, "0": 0, "-2": 0}}, "structure": {"cell": {"a": 7.509, "c": 6.402}, "sites": [["Ga", "4d", 0, 0.5, 0.25], ["Te", "2a", 0, 0, 0], ["Se", "8h", 0.1769, 0.3329, 0]], "relaxed_in": "r²SCAN+rVV10", "starting_structure": "a calculated one, made by putting other elements into a structure from the Materials Project or the Crystallography Open Database and relaxing it with the learned potential PET-OMat"}, "ground_state": {"method": "r²SCAN+rVV10", "program": "our DFT code", "energy_above_hull_meV_per_atom": 0, "magnetic_order": "none"}, "notes_on_the_results": {"notes": ["Aligned by the mean electrostatic potential, HSE06's valence-band top lies 0.29 eV below r²SCAN+rVV10's, and its conduction-band bottom 0.19 eV above r²SCAN+rVV10's, whose gap is 1.72 eV with the supercell's settings. These values leave out spin–orbit coupling, which hardly changes the ground state's gap. Unless it is said below, a deep level stays put while those edges move, so its depth changes by that edge's shift.", "At the level (+1/0) the hole is localised on a single Te (one with 4 Se neighbours). Its energy is taken from the orbital that it empties, in the distorted cell with that orbital filled, since r²SCAN would spread it out, and moves with the valence-band top from r²SCAN to HSE06. In our tests holes that spread this far over their neighbours came out 0.2 to 0.3 eV too deep in a cell of the usual size. The level (0/−2) is where those two charges cross, but the charge −1 may be stable between them, since its hole might trap itself in so polar a crystal, and no distortion that would trap it was calculated. The charge of 0 may not be stable at all, since the state at a charge of −1 may lie lower.", "At a charge of 0, it has 2 Ga at 1.91 Å and 1 Te at 2.37 Å, where Se had 2 Ga at 2.43 Å and 1 Te at 2.83 Å, and lies 0.8 Å off the site. At a charge of −2, it has 2 Ga at 1.87 to 2.09 Å and 1 Te at 2.12 Å, where Se had 2 Ga at 2.43 Å and 1 Te at 2.83 Å, and lies 0.9 Å off the site, and one Ga atom has moved 1.0 Å towards the defect's site. At a charge of +1 the defect has the localised hole. 43% of its orbital is on one Te, with 33% in all on four Se nearby. The Te's 4 bonds to Se, of 2.82 to 2.86 Å, shorten by 0.02 Å. The Te moves 0.37 Å relative to those neighbours.", "These further numbers aren't settled. The distortion that traps the hole costs 0.44 eV, so that its light would peak at 1.75 eV. With a calculated band mass of 0.96 free-electron masses, a hydrogen-like model would bind the hole at a charge of −1 by roughly 0.18 eV.", "With the Fermi level at the valence-band top, the formation energy is 2.55 eV at a charge of +2. By these runs that charge is never stable, and in a larger cell the defect may not keep it.", "At a charge of +1 the hole is no deeper than so loose a carrier can come out too deep, so it may not be localised at all. The level (+1/0) lies so near the valence-band top that the charge +1 may not be stable. An electron that might trap itself beside it wasn't sought. Only the nearest neighbours are listed, so longer bonds may be left out."]}, "run_times": {"this_property": ["Our DFT code, r²SCAN single point, 2 runs (7 atoms): 6 s (45 k-points) and 11 s (6×6×6 k-mesh) on 4 vCPUs (AMD EPYC).", "Our DFT code, r²SCAN single point with band energies, 3 runs (7 atoms, 45 k-points): from 6 s to 9 s (both of those: bands at 45 k-points) on 4 vCPUs (AMD EPYC), summing to 24 s.", "Our DFT code, HSE06 single point with band energies (7 atoms, 45 k-points, bands at 8 k-points): 3.1 min on 16 vCPUs (Intel Xeon).", "Our DFT code, r²SCAN single point with band energies (7 atoms, 108 k-points, bands at 4 k-points): 7 s on 4 vCPUs (Intel Xeon).", "Our DFT code, r²SCAN DFPT Γ-point phonons, permittivity and Born charges with their ground state (7 atoms, 96 k-points, further k-points of its own for the field's response): 39 s on 16 vCPUs (Intel Xeon).", "pydefect, finite-size charge corrections, 44 runs: 2 to 5 s each on 4 vCPUs (AMD EPYC), summing to 2.0 min.", "Its runs, timed or not, include those on the perfect crystal, and any on an element, but not those behind its hull of competing phases."]}}